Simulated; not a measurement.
{"formula": "Ca3Cu2Sn4", "space_group": "C2/m", "property": "Bader charges", "method": {"name": "r²SCAN, with Bader's analysis of the density", "program": "our DFT code", "known_error": "In our tests on over 100 crystals, our DFT code's and VASP's mean charges of an element differed by 0.01 e in the median, and by about 0.3 e at most, in perchlorates, where our DFT code's match a calculation with all the electrons."}, "notes": ["Sites are numbered by element in the order of the structure's list, and are given only where an element's atoms differ by 0.05 e or more.", "A Bader charge is not an oxidation state: in a salt it's usually smaller, and in an alloy it also counts how the atoms share the space.", "Our own script averages the atoms' charges, and gives any maximum of the density on a bond between two like atoms of a non-metal or metalloid to those atoms.", "Electrons between the atoms, as in an electride, count as an atom's unless the density has a maximum there.", "The values leave out spin–orbit coupling."], "structure": {"cell": {"a": 11.62, "b": 4.478, "c": 8.638, "beta": 101.87}, "sites": [["Ca", "2a", 0, 0, 0], ["Ca", "4i", 0.381, 0, 0.3036], ["Cu", "4i", 0.2908, 0, 0.6049], ["Sn", "4i", 0.089, 0, 0.3946], ["Sn", "4i", 0.294, 0, 0.916]], "relaxed_in": "r²SCAN", "starting_structure": "a calculated one from the Alexandria database"}, "values": {"mean_charges_e": {"Ca": 1.36, "Cu": -0.38, "Sn": -0.83}, "charges_of_unlike_sites_e": {"Sn1": -0.74, "Sn2": -0.92}, "mean_basin_volumes_Å3": {"Ca": 15.1, "Cu": 17.8, "Sn": 34.8}}, "ground_state": {"method": "r²SCAN", "program": "our DFT code", "energy_above_hull_meV_per_atom": 11, "magnetic_order": "none"}, "run_times": {"this_property": ["Our DFT code, r²SCAN single point with Bader charges (9 atoms, 450 k-points): 14 s on 16 vCPUs (AMD EPYC)."]}}